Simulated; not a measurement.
{"film": "amorphous silicon oxycarbide with 9% C and no H", "guest": "Co", "charge": "0", "method": "Plane-wave PAW DFT in our DFT code, at Γ, in fixed periodic cells with one added atom of the guest. Many starts were proposed by a learned potential, and r²SCAN found every structure here, with a cutoff of 330 eV, coarse grids and a held total spin. Energies are single points at those structures, with a free spin and the program's search for lower electronic states, in r²SCAN, r²SCAN+rVV10 and PBEsol at 570 eV, and in HSE06 and DD-PBE0 at 510 eV. (The cutoffs are smooth, and the program's warnings quote their upper ends, 10% higher.) Another method may prefer another site, spin or path than r²SCAN's. DD-PBE0 is PBE0 with 1/ε∞ of exact exchange, here 0.39. A full shell with a wide gap was tested for a magnetic state only in r²SCAN. There is no spin–orbit coupling, and no thermal or zero-point term. A cell's highest filled and lowest empty Kohn–Sham levels are given where they lie at the guest, shifted for its images, which can put them outside the gap.", "cells": "The film is modelled by 5 periodic cells, with no surface, which were chosen from 12 for a low energy and a wide gap. Each was built from chosen groups, with no dangling bond, by Wooten, Winer and Weaire's bond switching on our own rough springs, at a chosen 2.3 g/cm³, so its chemistry is assumed, and a deposited film has more defects. The learned potential PET-MAD-S 1.6 then relaxed each, with or without a brief anneal, and kept whichever of 50 or more local disturbances lowered it, and r²SCAN+rVV10 relaxed it to zero stress. This record uses 3 of them.", "check_against_measurements": "This film and charge haven't been checked. In the method's main check, which it missed, singly charged ions' barriers in SiO₂ and As₂Se₃ were about a quarter too low. Six looser comparisons were from 56% too low to 31% too high, and four disputed or doubtful measurements were missed by factors of 2 to 9.", "known_errors": "Cells' barriers scatter by a median 21% of their mean. A missed chain leaves a barrier too high, and a missed site too low. Searched twice as hard from another seed, 11 barriers under 2.8 eV moved by a mean of 7% (37% at worst). Higher ones are usually too high: 11 moved by a mean of 12% (39% at worst), mostly downwards. The RPA, at r²SCAN's structures, differed from 113 full shells' barriers by a mean of 4%, and VASP's r²SCAN from 14 barriers by 1%. In cells four times as large, 9 barriers at charge +1 moved by a mean of 1.4%, and 3 other saddles weren't found again. Real films have rarer and deeper traps, and other defects, than a few small cells do.", "film_alone": {"atoms_in_a_cell": {"Si": 42, "C": 10, "O": 64}, "density_g_per_cm3": 2.38, "r²SCAN_permittivity_at_Γ_as_a_median_of_three_cells": {"static": 4.67, "optical": 2.57}, "gap_at_Γ_eV": {"r²SCAN": 5.34, "r²SCAN+rVV10": 5.29, "PBEsol": 4.69, "HSE06": 6.15, "DD-PBE0": 8.11}}, "definitions": "A cell's barrier is the highest top on the lowest chain of hops found that takes the guest from its lowest site to a site at least 10 Å away, and counts from the lowest site. The search, in r²SCAN, pulled the guest from the low sites in many directions, ran elastic bands between some of them, converged the saddles that mattered, and relaxed to both sides of each. The other methods were run only at the first site and r²SCAN's one or two highest tops, so they can miss their own highest. It's that atom's own barrier, with no field and no other defect. The charge is the whole cell's, and the barrier has no correction for its images. The film's strain energy is that of its atoms as they stand, with the guest taken away, over the untouched film. Its lasting change compares the last site with the first, each emptied and relaxed. Two of the film's atoms count as bonded up to 0.33 Å over their covalent radii's sum, unless both are Si, Ge, B or P and they share two or more N, O or C neighbours. A bond is listed as broken or made only if their distance also changes by over 0.5 Å, and a metal's contacts with metals, Si or Ge aren't listed.", "this_charge's_mean_energy_over_the_stablest_at_mid-gap_eV": {"r²SCAN": 0.0, "HSE06": 0.07}, "mean_barrier_eV": {"r²SCAN": 2.13, "r²SCAN+rVV10": 2.11, "PBEsol": 2.36, "HSE06": 2.41, "DD-PBE0": 2.72}, "methods_spread_percent_of_r²SCAN's": 29, "methods_agree_on_the_cells'_order": false, "rates": {"about": "log₁₀ of the rate a second of such a move, from each method's mean barrier, with an assumed prefactor of 10¹³ a second, no field, and the film and the charge unchanged. An error of 0.2 eV is 1.5 powers of ten at 400 °C.", "100 °C": {"r²SCAN": -15.8, "r²SCAN+rVV10": -15.5, "PBEsol": -18.9, "HSE06": -19.5, "DD-PBE0": -23.7, "r²SCAN's_slowest_and_fastest_cells": [-21.7, -7.9]}, "400 °C": {"r²SCAN": -2.9, "r²SCAN+rVV10": -2.8, "PBEsol": -4.7, "HSE06": -5.0, "DD-PBE0": -7.4, "r²SCAN's_slowest_and_fastest_cells": [-6.2, 1.4]}}, "by_cell": {"cell 1": {"search": "8 paths that a learned potential proposed, 191 pulls (10 of them drawing together atoms of the film that had lost a bond) and 8 bands met 102 sites and 25 converged saddles, in 8,599 force calls, of which the last 3,881 gained little or nothing.", "barrier_eV": {"r²SCAN": 2.27, "r²SCAN+rVV10": 2.23, "PBEsol": 2.13, "HSE06": 2.78, "DD-PBE0": 3.24}, "r²SCAN": {"lowest_site": {"film's_bonds_changed": {"broken": {"Si–O": 1}}, "neighbours_Å": "O 1.81, O 2.17, Si 2.33", "guest's_Bader_charge_e": 0.82, "cell's_moment_μB": 3.0, "guest's_Hirshfeld_moment_μB": 2.61, "highest_filled_level": {"over_the_film's_valence_edge_eV": 1.73, "share_on_the_guest": 0.39}, "lowest_empty_level": {"over_the_film's_valence_edge_eV": 3.45, "share_on_the_guest": 0.85}, "film's_strain_energy_eV": 4.2, "atoms_within_3.6_Å_of_the_guest_xyz": "O 1.60 0.58 0.63; O -0.86 1.14 -1.63; Si -1.24 -0.42 1.93; O -2.07 2.17 0.36; Si -1.25 2.65 -0.96; Si 2.33 0.24 2.02; O 0.14 3.30 -0.47; O -2.81 -0.71 1.66; Si -1.70 0.42 -2.89; O -0.82 -1.67 2.94; C -1.36 1.18 3.02; O 1.29 0.14 3.29"}, "highest_top": {"distance_from_the_lowest_site_Å": 9.7, "film's_bonds_changed_since_then": {"broken": {"Si–C": 1}, "made": {"Si–O": 1}}, "neighbours_Å": "O 2.02, Si 2.20, C 2.29, Si 2.37, Si 2.74", "guest's_Bader_charge_e": 0.3, "cell's_moment_μB": 1.0, "guest's_Hirshfeld_moment_μB": 1.29, "highest_filled_level": {"over_the_film's_valence_edge_eV": 2.09, "share_on_the_guest": 0.89}, "lowest_empty_level": {"over_the_film's_valence_edge_eV": 3.45, "share_on_the_guest": 0.4}, "film's_strain_energy_eV": 3.66, "atoms_within_3.6_Å_of_the_guest_xyz": "O 0.86 1.49 1.06; Si 0.64 -2.00 -0.63; C -0.40 -0.83 2.10; Si -0.37 1.01 2.11; C -2.43 -1.15 -0.34; Si -2.61 0.76 -0.31; O 0.09 -1.77 -2.17; O -1.80 1.62 -1.45; C -2.11 1.48 1.31; O 2.88 -0.02 0.44; Si 2.48 1.48 0.80; Si -2.08 -1.47 1.64; Si -1.54 -1.85 -2.08; O -0.35 -3.23 -0.14; O 2.16 -2.45 -0.39"}, "hops": [{"top_eV": 2.18, "neighbours_at_the_top_Å": "none (the nearest is O at 2.73)", "next_site_eV": 1.96, "neighbours_there_Å": "O 2.16", "guest_moves_Å": 7.7, "film's_largest_move_Å": 1.4, "lesser_sites_passed": 4}, {"top_eV": 2.21, "neighbours_at_the_top_Å": "O 2.21, O 2.28", "next_site_eV": 1.69, "neighbours_there_Å": "O 2.13, O 2.18, O 2.37, O 2.44, Si 2.49", "guest_moves_Å": 1.8, "film's_largest_move_Å": 0.4}, {"top_eV": 2.27, "neighbours_at_the_top_Å": "O 2.02, Si 2.20, C 2.29, Si 2.37, Si 2.74", "next_site_eV": 1.83, "neighbours_there_Å": "C 1.93, C 2.00, Si 2.24, Si 2.26, O 2.35", "guest_moves_Å": 3.0, "film's_largest_move_Å": 1.0, "lesser_sites_passed": 3}], "film's_bonds_changed_at_the_end": {"broken": {"Si–C": 2}, "made": {"Si–O": 1}}, "lasting_change_in_the_film_eV": 0.0}}, "cell 2": {"search": "188 pulls and 12 bands met 88 sites and 20 converged saddles, in 6,692 force calls, of which the last 4,060 gained little or nothing.", "barrier_eV": {"r²SCAN": 1.55, "r²SCAN+rVV10": 1.54, "PBEsol": 2.41, "HSE06": 1.82, "DD-PBE0": 2.07}, "r²SCAN": {"lowest_site": {"film's_bonds_changed": {"broken": {"Si–C": 1}}, "neighbours_Å": "C 2.05, O 2.17, Si 2.18, O 2.22, O 2.28, Si 2.37", "guest's_Bader_charge_e": 0.29, "cell's_moment_μB": 1.0, "guest's_Hirshfeld_moment_μB": 1.21, "highest_filled_level": {"over_the_film's_valence_edge_eV": 2.08, "share_on_the_guest": 0.85}, "lowest_empty_level": {"over_the_film's_valence_edge_eV": 4.24, "share_on_the_guest": 0.38}, "film's_strain_energy_eV": 2.45, "atoms_within_3.6_Å_of_the_guest_xyz": "C 0.42 0.27 -1.99; O -1.97 -0.75 -0.51; Si 2.13 0.40 0.17; O -0.51 0.40 2.13; O -0.51 2.19 0.39; Si -1.43 0.10 -1.89; Si -1.34 1.78 1.73; O 2.20 0.65 1.82; Si 1.15 1.96 -2.00; Si 1.01 0.29 2.85; O 3.09 -0.87 -0.23; Si -1.23 2.89 -0.93; C -2.47 1.72 -1.50; C 2.69 1.86 -0.91; Si 1.49 -0.78 -3.13; O -2.91 1.64 1.31"}, "highest_top": {"distance_from_the_lowest_site_Å": 1.5, "film's_bonds_changed_since_then": {"broken": {"Si–C": 1}}, "neighbours_Å": "O 1.94, Si 2.04, C 2.07, Si 2.10, C 2.22", "guest's_Bader_charge_e": -0.2, "cell's_moment_μB": 1.0, "guest's_Hirshfeld_moment_μB": 1.05, "highest_filled_level": {"over_the_film's_valence_edge_eV": 2.01, "share_on_the_guest": 0.8}, "lowest_empty_level": {"over_the_film's_valence_edge_eV": 4.33, "share_on_the_guest": 0.72}, "film's_strain_energy_eV": 3.2, "atoms_within_3.6_Å_of_the_guest_xyz": "O -1.35 1.24 0.64; Si 1.74 -0.97 0.45; C -0.35 -0.99 -1.78; Si 0.15 0.75 -1.96; C 2.08 0.56 -0.54; O 1.40 -0.87 2.05; O -1.28 -0.72 2.36; Si -2.07 1.74 -0.80; O -0.98 1.92 -1.95; Si -2.16 -1.22 -1.55; Si -2.13 0.62 1.97; Si 0.16 -1.02 3.11; O 2.45 -2.33 0.01; O -2.73 -2.04 -0.22; C -3.23 0.45 -1.23; O 1.06 1.45 -3.08"}, "hops": [{"top_eV": 1.55, "neighbours_at_the_top_Å": "O 1.94, Si 2.04, C 2.07, Si 2.10, C 2.22", "next_site_eV": 0.72, "neighbours_there_Å": "C 2.00, O 2.14, Si 2.20, Si 2.37, O 2.48, O 2.48", "guest_moves_Å": 3.2, "film's_largest_move_Å": 0.9, "lesser_sites_passed": 2}, {"top_eV": 1.19, "neighbours_at_the_top_Å": "C 1.94, O 2.00, Si 2.04, Si 2.39", "next_site_eV": 0.23, "neighbours_there_Å": "O 1.77, O 2.11, Si 2.20", "guest_moves_Å": 3.8, "film's_largest_move_Å": 1.4, "lesser_sites_passed": 3}, {"top_eV": 0.94, "top_is": "the highest point of a pull or a band, as no saddle converged", "neighbours_at_the_top_Å": "O 1.83, O 1.98, Si 2.27", "next_site_eV": 0.65, "neighbours_there_Å": "O 1.79, O 2.16, Si 2.23", "guest_moves_Å": 0.7, "film's_largest_move_Å": 1.9}, {"top_eV": 1.52, "neighbours_at_the_top_Å": "O 2.17", "next_site_eV": 1.5, "neighbours_there_Å": "O 2.10", "guest_moves_Å": 8.0, "film's_largest_move_Å": 0.8, "lesser_sites_passed": 3}], "film's_bonds_changed_at_the_end": {"made": {"Si–C": 1}}, "lasting_change_in_the_film_eV": 0.0}}, "cell 3": {"search": "6 paths that a learned potential proposed, 211 pulls (16 of them drawing together atoms of the film that had lost a bond) and 16 bands met 91 sites and 21 converged saddles, in 7,773 force calls, of which the last 3,705 gained little or nothing.", "barrier_eV": {"r²SCAN": 2.57, "r²SCAN+rVV10": 2.57, "PBEsol": 2.54, "HSE06": 2.63, "DD-PBE0": 2.85}, "r²SCAN": {"lowest_site": {"film's_bonds_changed": {"broken": {"Si–C": 2}}, "neighbours_Å": "C 2.06, O 2.10, C 2.13, O 2.22", "guest's_Bader_charge_e": 1.09, "cell's_moment_μB": 3.0, "guest's_Hirshfeld_moment_μB": 2.55, "highest_filled_level": {"over_the_film's_valence_edge_eV": 1.76, "share_on_the_guest": 0.28}, "lowest_empty_level": {"over_the_film's_valence_edge_eV": 3.3, "share_on_the_guest": 0.85}, "film's_strain_energy_eV": 3.42, "atoms_within_3.6_Å_of_the_guest_xyz": "C 0.30 2.02 0.24; O 1.68 -0.75 1.02; C -2.10 -0.09 -0.36; O -0.58 -2.11 0.37; Si -0.13 1.93 2.03; Si -2.22 -1.79 0.22; O 0.68 0.75 2.83; Si -2.10 0.41 -2.12; Si -0.96 2.73 -0.89; O -1.13 1.74 -2.21; O -1.70 1.42 2.11; Si -2.72 1.19 0.83; Si 2.26 -2.20 0.49; O 1.89 -2.48 -1.05; Si 1.99 -0.17 2.63; Si 1.95 2.79 0.11; O -1.46 -0.80 -3.11"}, "highest_top": {"distance_from_the_lowest_site_Å": 3.2, "film's_bonds_changed_since_then": {"made": {"Si–C": 2}}, "neighbours_Å": "O 2.12", "guest's_Bader_charge_e": 0.2, "cell's_moment_μB": 3.0, "guest's_Hirshfeld_moment_μB": 2.77, "highest_filled_level": {"over_the_film's_valence_edge_eV": 3.18, "share_on_the_guest": 0.69}, "lowest_empty_level": {"over_the_film's_valence_edge_eV": 4.66, "share_on_the_guest": 0.47}, "film's_strain_energy_eV": 0.14, "atoms_within_3.6_Å_of_the_guest_xyz": "O -2.08 -0.41 0.00; O -1.80 2.14 0.84; Si -2.06 -1.87 -0.93; Si -2.72 0.79 1.04; O 1.36 -2.29 1.83; O -0.92 -2.44 -2.00; O 0.83 -0.25 3.21; O 0.70 -3.42 -0.29; Si -0.56 0.53 3.51"}, "hops": [{"top_eV": 1.26, "neighbours_at_the_top_Å": "C 2.01, C 2.08, Si 2.24, O 2.49", "next_site_eV": 1.01, "neighbours_there_Å": "C 2.02, C 2.12, Si 2.24, O 2.47", "guest_moves_Å": 0.6, "film's_largest_move_Å": 1.5, "lesser_sites_passed": 1}, {"top_eV": 2.57, "neighbours_at_the_top_Å": "O 2.12", "next_site_eV": 1.46, "neighbours_there_Å": "O 1.84, O 2.19, Si 2.27", "guest_moves_Å": 4.2, "film's_largest_move_Å": 2.2, "lesser_sites_passed": 2}, {"top_eV": 2.31, "neighbours_at_the_top_Å": "Si 2.31, O 2.40, O 2.46", "next_site_eV": 1.4, "neighbours_there_Å": "O 1.77, Si 2.28", "guest_moves_Å": 1.9, "film's_largest_move_Å": 1.0}, {"top_eV": 2.51, "neighbours_at_the_top_Å": "O 2.07", "next_site_eV": 1.34, "neighbours_there_Å": "O 1.80, Si 2.29", "guest_moves_Å": 1.4, "film's_largest_move_Å": 2.2}, {"top_eV": 2.49, "neighbours_at_the_top_Å": "O 2.37, O 2.43", "next_site_eV": 1.71, "neighbours_there_Å": "O 2.00, O 2.08, Si 2.29", "guest_moves_Å": 2.6, "film's_largest_move_Å": 1.2, "lesser_sites_passed": 1}, {"top_eV": 1.86, "neighbours_at_the_top_Å": "O 2.01, O 2.03, Si 2.26, O 2.28, O 2.45", "next_site_eV": 0.87, "neighbours_there_Å": "O 1.82, O 2.04, Si 2.25, O 2.37", "guest_moves_Å": 3.4, "film's_largest_move_Å": 1.4, "lesser_sites_passed": 1}], "film's_bonds_changed_at_the_end": {"broken": {"Si–O": 1}, "made": {"Si–C": 2}}, "lasting_change_in_the_film_eV": -2.81}}}, "doubts": ["Some of these results are doubtful; see the notes after them."], "notes_on_the_results": {"doubts": ["At the highest top in cell 1, the state in r²SCAN, r²SCAN+rVV10, PBEsol and HSE06 has a moment of about 1 μB, but the structure was found with 3.", "At the highest top in cell 1, the program questions the state or energy in r²SCAN, r²SCAN+rVV10, PBEsol and DD-PBE0 (changed_orbitals).", "In cell 1 the single points put the barrier far from the search's own, so an electronic state probably differs.", "In cell 2 the single points put the barrier far from the search's own, so an electronic state probably differs.", "At the lowest site in cell 3, the state in PBEsol has a moment of about 1 μB, but the structure was found with 3.", "At the highest top in cell 3, the program questions the state or energy in DD-PBE0 (changed_orbitals)."]}, "run_times": ["further relaxations at one charge, in r²SCAN at the searches' cutoff, in our DFT code, 3 runs (117 atoms): 272 to 292 s each on one H100.", "a stretch of the search for hops, in r²SCAN at the searches' cutoff, in our DFT code, 5 runs (117 atoms): 1,450 to 3,044 s each on one H100.", "searches for saddles and their ends with a learned potential, and not DFT, 4 runs (117 atoms): 540 to 626 s each on one shared H100.", "saddles from proposed paths, in r²SCAN at the searches' cutoff, in our DFT code, 2 runs (117 atoms): 635 to 708 s each on one H100.", "bands that could complete a lower chain, in r²SCAN at the searches' cutoff, in our DFT code, 2 runs (117 atoms): 160 to 238 s each on one H100.", "single points in r²SCAN, with the search for lower states, in our DFT code, 9 runs (116 to 117 atoms): 153 to 5,404 s each on 8 vCPUs (AMD EPYC, AMD EPYC 9755, Intel Xeon).", "single points in r²SCAN, then r²SCAN+rVV10, then PBEsol, with the search for lower states, in our DFT code, 9 runs (117 atoms): 343 to 1,810 s each on 8 vCPUs (AMD EPYC, Intel Xeon).", "single points in HSE06, then DD-PBE0, with the search for lower states, in our DFT code, 9 runs (117 atoms): 43 to 93 s each on one H100.", "relaxations of the film with the guest taken out, in r²SCAN at the searches' cutoff, in our DFT code, 3 runs (116 atoms): 200 to 959 s each on 4 vCPUs (AMD EPYC, Intel Xeon)."]}